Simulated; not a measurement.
{"material": "MoRh3", "structure_type": "space group P6_3/mmc", "space_group": "P6_3/mmc (194)", "method": "Plane-wave PAW DFT, on a perfect, fully ordered crystal. r²SCAN, PBEsol and RPBE each relaxed it at 0 K within its space group, and searched its primitive cell for a lower electronic or magnetic state. Each keeps its own lattice. The main method is r²SCAN, whose lattice and moments any further method takes, with no such search. Spin–orbit coupling is left out unless it's named. The linearised Boltzmann equation was solved with harmonic phonons and their couplings from density-functional perturbation theory. It leaves out thermal expansion, anharmonicity, defects, and scattering by other electrons or by spins. A mean resistivity is that of the mean conductivity. A mean free path is the Fermi surface's ρλ over the resistivity, unless it's weighted by the current.", "lab_check": "This method missed its lab check. At room temperature the main method differed from the measured phonon-limited resistivities of 10 compounds by a factor of 1.6 on average (7 too low). Studies of one compound can differ by 70%. It differed from 16 less certain values, most of which include defects' resistance, by a factor of 1.9 on average (15 too low).", "conventional_cell_by_method": {"r²SCAN": {"a_A": 5.4617, "c_A": 4.3365}, "PBEsol": {"a_A": 5.4317, "c_A": 4.3189}, "RPBE": {"a_A": 5.5293, "c_A": 4.3885}}, "primitive_cell_in_r²SCAN": {"vectors_A": [[5.4617, 0.0, 0.0], [-2.7309, 4.73, 0.0], [0.0, 0.0, 4.3365]], "fractional_sites": [["Mo", 0.3333, 0.6667, 0.25], ["Mo", 0.6667, 0.3333, 0.75], ["Rh", 0.8332, 0.6664, 0.25], ["Rh", 0.3336, 0.1668, 0.25], ["Rh", 0.8332, 0.1668, 0.25], ["Rh", 0.1668, 0.3336, 0.75], ["Rh", 0.6664, 0.8332, 0.75], ["Rh", 0.1668, 0.8332, 0.75]]}, "by_method": {"r²SCAN": {"resistivity_uohm_cm": {"295 K": {"along a": 19.7, "along c": 19.4, "mean": 19.6}, "373 K": {"along a": 25.3, "along c": 24.8, "mean": 25.1}, "673 K": {"along a": 45.4, "along c": 44.7, "mean": 45.1}}, "at_295_K": {"mean_free_path_nm": {"along a": 4.95, "along c": 3.98}, "current_weighted_mean_free_path_nm": {"along a": 6.69, "along c": 5.52}}, "on_the_0_K_Fermi_surface": {"electron_phonon_coupling": 0.463, "transport_coupling": {"along a": 0.434, "along c": 0.457}, "log_mean_phonon_meV": 21.1, "squared_plasma_energy_eV2": {"along a": 23.5, "along c": 25.1}}}, "PBEsol": {"resistivity_uohm_cm": {"295 K": {"along a": 17.4, "along c": 17.1, "mean": 17.3}, "373 K": {"along a": 22.4, "along c": 21.9, "mean": 22.2}, "673 K": {"along a": 40.4, "along c": 39.7, "mean": 40.2}}, "at_295_K": {"mean_free_path_nm": {"along a": 5.49, "along c": 4.51}, "current_weighted_mean_free_path_nm": {"along a": 7.22, "along c": 6.15}}, "on_the_0_K_Fermi_surface": {"electron_phonon_coupling": 0.414, "transport_coupling": {"along a": 0.391, "along c": 0.406}, "log_mean_phonon_meV": 22.1, "squared_plasma_energy_eV2": {"along a": 23.8, "along c": 25.0}}}, "RPBE": {"resistivity_uohm_cm": {"295 K": {"along a": 21.1, "along c": 21.0, "mean": 21.1}, "373 K": {"along a": 27.0, "along c": 26.9, "mean": 27.0}, "673 K": {"along a": 48.4, "along c": 48.4, "mean": 48.4}}, "at_295_K": {"mean_free_path_nm": {"along a": 4.7, "along c": 3.8}, "current_weighted_mean_free_path_nm": {"along a": 6.28, "along c": 5.25}}, "on_the_0_K_Fermi_surface": {"electron_phonon_coupling": 0.441, "transport_coupling": {"along a": 0.419, "along c": 0.436}, "log_mean_phonon_meV": 20.1, "squared_plasma_energy_eV2": {"along a": 21.3, "along c": 22.1}}}, "r²SCAN with spin–orbit coupling": {"resistivity_uohm_cm": {"295 K": {"along a": 20.6, "along c": 20.1, "mean": 20.4}, "373 K": {"along a": 26.4, "along c": 25.7, "mean": 26.2}, "673 K": {"along a": 47.5, "along c": 46.4, "mean": 47.1}}, "at_295_K": {"mean_free_path_nm": {"along a": 4.82, "along c": 3.89}, "current_weighted_mean_free_path_nm": {"along a": 6.46, "along c": 5.36}}, "on_the_0_K_Fermi_surface": {"electron_phonon_coupling": 0.461, "transport_coupling": {"along a": 0.435, "along c": 0.456}, "log_mean_phonon_meV": 21.1, "squared_plasma_energy_eV2": {"along a": 22.6, "along c": 24.2}}}}, "mean_resistivity_at_295_K": {"range_across_methods_as_percent_of_their_mean": 20.0, "over_copper's_in_the_same_functional": {"r²SCAN": 11.8, "PBEsol": 10.7, "RPBE": 11.3, "r²SCAN with spin–orbit coupling": 12.3}}, "convergence_in_r²SCAN_at_295_K": {"meshes": {"electrons": [12, 12, 15], "phonons": [3, 3, 3], "scattering": [12, 12, 16]}, "compared_with": "only a scattering mesh of half the divisions", "largest_change_of_the_resistivity_along_an_axis_percent": -0.7}, "run_times": ["r²SCAN relaxation of the crystal, with a search for lower electronic states, in the DFT code (8 atoms): 128 s on 32 vCPUs (Intel Xeon).", "PBEsol relaxation of the crystal, with a search for lower electronic states, in the DFT code (8 atoms): 84 s on 32 vCPUs (Intel Xeon).", "RPBE relaxation of the crystal, with a search for lower electronic states, in the DFT code (8 atoms): 38 s on 32 vCPUs (AMD EPYC).", "r²SCAN phonons and phonon-limited resistivity, in the DFT code, 2 runs (8 atoms): 1,036 to 1,473 s each on 32 vCPUs (AMD EPYC, Intel Xeon).", "PBEsol phonons and phonon-limited resistivity, in the DFT code, 2 runs (8 atoms): 662 to 3,872 s each on 32 vCPUs (AMD EPYC, Intel Xeon).", "RPBE phonons and phonon-limited resistivity, in the DFT code, 2 runs (8 atoms): 1,080 to 1,322 s each on 32 vCPUs (Intel Xeon).", "r²SCAN with spin–orbit coupling phonons and phonon-limited resistivity, in the DFT code, 2 runs (8 atoms): 7,549 to 23,029 s each on 32 vCPUs (AMD EPYC, Intel Xeon)."]}